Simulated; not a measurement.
{"formula": "CuSnAsSe3", "space_group": "P2_1/m", "property": "Bader charges", "method": {"name": "r²SCAN, with Bader's analysis of the density", "program": "our DFT code", "known_error": "In our tests on over 100 crystals, our DFT code's and VASP's mean charges of an element differed by 0.01 e in the median, and by about 0.3 e at most, in perchlorates, where our DFT code's match a calculation with all the electrons."}, "notes": ["Sites are numbered by element in the order of the structure's list, and are given only where an element's atoms differ by 0.05 e or more.", "A Bader charge is not an oxidation state: in a salt it's usually smaller, and in an alloy it also counts how the atoms share the space.", "Our own script averages the atoms' charges, and gives any maximum of the density on a bond between two like atoms of a non-metal or metalloid to those atoms.", "The values leave out spin–orbit coupling.", "The remaining notes are on the crystal's structure and ground state.", "r²SCAN puts Cu's and Ag's filled d levels too high, so such a compound's gap is typically 0.6 to 1.1 eV too narrow, and can close."], "structure": {"cell": {"a": 8.428, "b": 3.877, "c": 8.925, "beta": 100.17}, "sites": [["Cu", "2e", 0.0647, 0.25, 0.0863], ["Sn", "2e", 0.1861, 0.25, 0.7678], ["As", "2e", 0.6726, 0.25, 0.619], ["Se", "2e", 0.1211, 0.25, 0.3634], ["Se", "2e", 0.5842, 0.25, 0.3453], ["Se", "2e", 0.769, 0.25, 0.9921]], "relaxed_in": "r²SCAN", "starting_structure": "a calculated one from the Alexandria database"}, "values": {"mean_charges_e": {"Cu": 0.35, "Sn": 0.92, "As": 0.6, "Se": -0.62}, "charges_of_unlike_sites_e": {"Se1": -0.54, "Se2": -0.56, "Se3": -0.76}, "mean_basin_volumes_Å3": {"Cu": 13.1, "Sn": 23.9, "As": 19.1, "Se": 29.2}}, "ground_state": {"method": "r²SCAN", "program": "our DFT code", "energy_above_hull_meV_per_atom": 125, "magnetic_order": "none"}, "run_times": {"this_property": ["Our DFT code, r²SCAN single point with Bader charges (12 atoms, 150 k-points): 55 s on 4 vCPUs (AMD EPYC)."]}}